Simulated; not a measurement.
{"material": "amorphous As₁₄Te₇₄Se₁₂", "nominal_atomic_percent": {"As": 14.0, "Se": 12.0, "Te": 74.0}, "how_its_cells_were_made": "A learned potential (a NEP) cooled 6 melts of about 100 atoms (starting temperature 1200 K) at 0.7 K/ps, under 0.3 GPa, and another, PET-MAD, annealed them. VASP, in r²SCAN+rVV10 without spin, then relaxed each glass's atoms and volume at 0 K. The melts were cooled under a load, which was chosen to bring six trial glasses near their measured densities. So fast a quench leaves more disorder than a real glass has, and the composition may really crystallise or unmix.", "cells": 6, "density": {"method": "The volume that VASP's r²SCAN+rVV10 gave after the learned potential's quench.", "known_error": "It was about 4% under the measured density in 32 chalcogenide glasses and films.", "g_per_cm3": 5.42}, "thermal_conductivity": {"method": "Calculated by the harmonic theory of Allen and Feldman, in r²SCAN+rVV10 without spin, by our plane-wave PAW DFT code. That relaxed each cell's atoms again at its volume, to 0.003 eV/Å, and found its force constants by perturbation theory, at 300 eV and Γ. They were interpolated to 4×4×4 wavevectors, with the long-ranged forces of the Born charges. Those forces are left out in cells 1, 2, 3 and 6, and the levels there are smeared by 0.05 eV. A mode's diffusivity sums its couplings to the others by the heat flux, and we gave that sum's delta function a Gaussian's standard deviation of 0.26 to 0.27 meV, which is four spacings of the lower half of the modes. The modes have Bose–Einstein statistics, and the structure is frozen at every temperature. Anharmonicity, the long free paths of sound waves, any electrons' heat and a film's interfaces are left out.", "known_error": "It usually reads low, and it failed its check on changes. For about 35 chalcogenide glasses and films at room temperature, it gave a median of about 0.75 of the measured value, and 0.6 to 1.15 for eight in ten. Most bulk selenides read about 0.7, as did Ge₂Sb₂Te₅, the best-measured film, while one laboratory's films and two Te-rich glasses mostly read high. It followed the changes among bulk Ge–Ga–Se glasses, but among like tellurides it did worse than assuming none. Other temperatures are unchecked, and many such glasses soften or crystallise below 600 K.", "numerical_tests": "In tests on about ten chalcogenide cells, another k-point moved the value at 300 K by up to 4%, and the recommended 500 eV by about 1% at most. Leaving out the Born charges' forces lowered it by 2 to 6%. VASP's force constants, with our own sum, gave 7% more in one cell. Twice the atoms moved GeSe₂'s by −1 ± 3%.", "cautions": ["Some of these results are doubtful; see the notes after them."], "at_300_k_w_per_m_k": 0.139, "its_standard_error_over_the_cells": 0.002, "by_cell_at_300_k_w_per_m_k": {"1": 0.138, "2": 0.145, "3": 0.142, "4": 0.144, "5": 0.129, "6": 0.134}, "thermal_diffusivity_at_300_k_mm2_per_s": 0.121, "by_temperature_w_per_m_k": {"100 K": 0.132, "150 K": 0.136, "200 K": 0.138, "250 K": 0.138, "300 K": 0.139, "400 K": 0.139, "500 K": 0.139, "600 K": 0.14}, "notes_on_the_results": {"cautions": ["In cells 1, 2, 3, 4 and 6, some interpolated modes away from Γ are imaginary, and are left out.", "In cell 5, halving or doubling the Gaussian changes the value at 300 K by 10%.", "In cell 5, halving or doubling the Gaussian changes the value at 100 K by 11%.", "Cell 2: Its response to a field was very uneven, or off by over 10% by the program's estimate, so it was run again without the field.", "Cell 3: Its response to a field was very uneven, or off by over 10% by the program's estimate, so it was run again without the field."]}}, "minimum_thermal_conductivity": {"method": "Cahill and Pohl's formula, for comparison, with the speeds of sound from Voigt's averages of VASP's r²SCAN+rVV10 elastic constants. For those a learned potential proposed how the ions follow a strain.", "known_error": "It reads high. For about 35 chalcogenides, the value at 300 K was a median 1.3 times the measured one, and 1.1 to 2.1 for eight in ten. Such cells' Young's moduli average about 14% under the measured ones, so the speeds are probably a little low.", "longitudinal_and_transverse_speeds_km_per_s": [2.08, 1.1], "at_300_k_w_per_m_k": 0.22, "at_high_temperature_w_per_m_k": 0.22}, "thermodynamics": {"method": "Our harmonic sums over the same r²SCAN+rVV10 modes of our DFT code, at constant volume.", "known_error": "They weren't checked against measurements. They leave out anharmonicity, expansion, the glass transition and the configurational entropy.", "heat_capacity_j_per_g_k": {"100 K": 0.179, "150 K": 0.198, "200 K": 0.206, "250 K": 0.21, "300 K": 0.212, "400 K": 0.215, "500 K": 0.216, "600 K": 0.217}, "vibrational_entropy_at_300_k_j_per_k_and_mole_of_atoms": 49.8, "zero_point_energy_mev_per_atom": 18.3}, "vibrations": {"method": "Our sums over the same harmonic r²SCAN+rVV10 modes and Allen–Feldman diffusivities of our DFT code, with the cells pooled. A participation ratio is 1 where all atoms share a mode's energy equally.", "known_error": "They weren't checked against measurements. In four cells of various glasses, VASP's wavenumbers agreed within about 5 cm⁻¹ (root mean square). So small a cell describes the lowest band poorly, and overstates a localised mode's participation ratio.", "columns": ["per cent of the modes", "their mean diffusivity in mm²/s", "per cent of the conductivity at 300 K", "their mean participation ratio at Γ", "per cent of the infrared intensity at Γ, by the Born charges of cells 4 and 5"], "by_wavenumber_per_cm": {"0 to 20": [4.5, 0.45, 17.0, 0.45, 2.2], "20 to 40": [13.7, 0.256, 29.7, 0.49, 6.6], "40 to 60": [16.2, 0.174, 24.0, 0.47, 7.8], "60 to 80": [15.2, 0.116, 14.9, 0.42, 11.1], "80 to 100": [10.4, 0.075, 6.5, 0.29, 17.0], "100 to 120": [6.4, 0.05, 2.7, 0.16, 13.3], "120 to 140": [6.3, 0.039, 2.0, 0.15, 12.4], "140 to 160": [7.8, 0.028, 1.8, 0.15, 10.4], "160 to 180": [7.1, 0.017, 1.0, 0.11, 5.3], "180 to 200": [4.8, 0.009, 0.3, 0.06, 4.7], "200 to 220": [3.5, 0.006, 0.2, 0.05, 4.6], "220 to 240": [2.3, 0.003, 0.1, 0.04, 2.6], "240 to 260": [1.5, 0.002, 0.0, 0.04, 1.5], "260 to 280": [0.3, 0.001, 0.0, 0.03, 0.0], "280 to 300": [0.1, 0.001, 0.0, 0.02, 0.7]}}, "run_times": ["r²SCAN+rVV10 relaxation, perturbation theory and Allen–Feldman sums in our DFT code, 4 runs (100 atoms): 3,070 to 3,727 s each on 16 vCPUs (AMD EPYC).", "r²SCAN+rVV10 relaxation, perturbation theory with a field and Allen–Feldman sums in our DFT code, 4 runs (100 atoms): 3,445 to 4,157 s each on 16 vCPUs (AMD EPYC)."]}